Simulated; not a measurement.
{"formula": "Sr6MgAl2", "space_group": "Immm", "property": "orbital make-up of the electronic states", "method": {"name": "r²SCAN, with Löwdin's projections of the states", "program": "our DFT code", "known_error": "In our tests on 61 crystals, our DFT code and VASP agreed within 0.05 eV on a centre and 1 point on a share nine times in ten, but another choice of orbitals often changes a share by 10 to 60% of itself, and typically moves a centre by 0.1 eV, or by 0.3 for an early metal's d and 0.7 for a metal's p."}, "notes": ["Our DFT code projects the states on free atoms' orbitals, made orthogonal by Löwdin's method, and our own script averages over energy, so counts and shares are approximate."], "caution": "Some of these results are doubtful; see the notes after them.", "values": {"filled_shells": null, "shares_at_the_fermi_level_percent": null}, "structure": {"cell": {"a": 10.879, "b": 11.141, "c": 12.302}, "sites": [["Sr", "8l", 0, 0.306, 0.3212], ["Sr", "8m", 0.2029, 0, 0.2401], ["Sr", "8n", 0.1874, 0.2802, 0], ["Mg", "2a", 0, 0, 0], ["Mg", "2c", 0.5, 0.5, 0], ["Al", "4e", 0.3693, 0, 0], ["Al", "4j", 0.5, 0, 0.3934]], "relaxed_in": "r²SCAN", "starting_structure": "a calculated one from the Alexandria database"}, "ground_state": {"method": "r²SCAN", "program": "our DFT code", "energy_above_hull_meV_per_atom": 45, "magnetic_order": "ferromagnetic"}, "notes_on_the_results": {"notes": ["A run for this analysis departs from the ground state's: a moment differs by 1.61 μB. So one of the two isn't converged, or they are in different states. For that reason its figures, which follow, don't count as the crystal's values. Filled states per atom, of the shells that this analysis covers, with their centre, and in brackets their mean energies around the 10% and the 90% mark: Al 3p, 3.2 electrons at −1.11 eV (−3.05 to −0.22). Energies are from the Fermi level, and states are counted down to −17 eV. A shell may have gaps between its marks, and a little weight in a distant band can pull either one far out.", "A run for this analysis departs from the ground state's: a moment differs by 1.61 μB. So one of the two isn't converged, or they are in different states. For that reason its figures, which follow, don't count as the crystal's values. States at the Fermi level, per eV and per atom of each element: Sr 4d 0.516 and Al 3p 0.617. So the states there are 58% Sr 4d, 23% Al 3p and 19% in other orbitals. The d shell of Sr is wide enough to take in part of its neighbours' states, so its share can be too high. All the states, of both spins, per eV and atom: 0.595 at the Fermi level. Below it they average 0.916 over 0.3 eV and 0.747 over 1.5 eV, and above it 0.642 and 0.901. Within 1.5 eV of the Fermi level, and averaged over about 0.1 eV, that density is highest (1.14) at +0.40 eV. It is lowest (0.46) at the lower end of that range.", "The remaining notes are on the crystal's structure and ground state.", "DFT often gives a metal weak moments that the real one lacks, so this one's may not be real."]}, "run_times": {"this_property": ["Our DFT code, r²SCAN single point with density of states, 2 runs (18 atoms, 5×5×5 k-mesh, 9×9×9 k-mesh for the density of states, spin-polarised): 10 to 12 min each on 16 vCPUs (AMD EPYC).", "Our DFT code, r²SCAN single point with density of states, 2 runs (18 atoms, 7×7×7 k-mesh, 9×9×9 k-mesh for the density of states, spin-polarised): 12 to 13 min each on 32 vCPUs (AMD EPYC).", "Together these used 19 vCPU-hours.", "Of these, the runs added for the analysis of the shells (methods run: r²SCAN) used 9.8 vCPU-hours.", "Of these, the runs added for the analysis of the Fermi level (methods run: r²SCAN) used 9.6 vCPU-hours.", "A calculation may also rest on runs that weren't added for it."]}}